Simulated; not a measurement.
{"material": "ScNiGa₂ on AlGaN₂(0001)", "family": "contacts to nitride semiconductors", "design": {"semiconductor": "AlGaN2", "face": "(0001)", "contact": "ScNiGa2"}, "name": "ScNiGa₂ on AlGaN₂(0001)", "semiconductor": "AlGaN2", "semiconductor_face": "(0001)", "contact": "ScNiGa2", "contact_structure": "relaxed from COD 1522446", "contact_space_group": "Cmcm", "spin": "none, so any magnetic order is left out", "terminating_element": null, "segregated_element": null, "method": "Periodic cells of alternating semiconductor and contact, each with two interfaces and its own orientation of the contact, which takes the strain. The learned potential PET-MAD chose each cell's endings and arrangement. Our DFT code then relaxed all but the semiconductor's middle in r²SCAN (PAW, 480 eV). A barrier joins r²SCAN's Fermi level to the bulk's HSE06 band edges through the electrostatic potential in that middle, with spin–orbit coupling in the valence edge. It is the named face's, and the interface energy is the mean of that face's and the opposite one's. The interface energy is against the bulk semiconductor and the strained contact, whose strain energy is the learned potential's, at the chemical potentials given, which are in the middle of any range that is left free, and against the pure element for any added atoms. That with no reservoir has each cell at the potentials that favour it least, of those that the two crystals allow with the difference between the two mixed elements held as given. A relaxation has settled once its forces are under 0.12 eV/Å and the next step promises under 0.03 eV, or once they are under 0.35 eV/Å and two steps have gained under 0.03 eV.", "check_against_measurements": {"summary": "This method failed its comparison with measurements on such contacts. Against published electron barriers of 13 contacts on GaN and AlN, it was 1.16 eV off (root mean square), though studies of n-type and p-type layers differ by more than that among themselves. Within one study, the difference between two contacts was 1.00 eV off, which is worse than the 0.42 eV of predicting none. AlGaN₂, BN, most compounds and interface energies are unchecked. That comparison came before the search was made to favour stoichiometric faces, and a rerun of most of its cases was still worse than predicting none. The calculated gaps of GaN and AlN are 3.15 and 5.61 eV, against a measured 3.43 (Liu et al., MRS Proceedings) and 6.02 (Physical Review B 82, 075208, 2010). So these values are this method's, and aren't known to be a real contact's.", "properties": {}}, "notes": ["across this face the ordered alloy is a stack of pure planes, and each face is tried with only three of its four endings, so which parent compound's layer the contact meets, and a surplus of up to a plane, needn't be a preference", "on this polar face the barrier is rough, as the potential's slope in the semiconductor's middle is followed in a straight line to the face", "every interface is clean and at 0 K; the search lets the outer 3 to 4 Å of each crystal mix, which for a reactive metal can take up most or all of the contact, as that may be only 11 Å thick", "the search is short and can miss the lowest arrangement, and the barriers have no image lowering or band bending", "the k-mesh is shifted to leave out the zone's centre, so states at a band's very edge aren't sampled; a negative barrier means that the Fermi level lies in the band, and its size is rough", "VASP supplied the band edges' small steps from the k-mesh to the true extrema, and the spin–orbit shift", "the two mixed elements' chemical potentials differ as the energies of formation of AlN and GaN do, or as nearly as the contact allows", "in choosing the cells, any more or less N than a stoichiometric face has was priced at whichever end of the semiconductor's range of chemical potentials favours it least", "AlGaN₂ is an ordered crystal, which stands for the alloy with equal parts", "the search could add or remove outer atoms, so the element that meets the contact needn't be the one that usually ends this face"], "caution": "Some of these results are doubtful; see the notes after them.", "electron_barrier_eV": 2.05, "hole_barrier_eV": 2.13, "hse06_band_gap_eV": 4.18, "interface_energy_J_per_m2": 0.57, "interface_energy_with_no_reservoir_J_per_m2": 1.97, "values_are": "means over the cells", "cells_without_a_result": 0, "barrier_standard_error_eV": 0.27, "barrier_standard_error_is": "from the 0.27 eV by which such a contact's cells usually scatter", "chemical_potentials_against_the_elements_eV": {"Al": -2.6, "Ga": -0.65, "N": -0.65, "Sc": -0.75, "Ni": -0.75}, "cells": [{"contact_face": "(110)", "contact_strains_percent": [5.6, -1.9], "area_angstrom2": 34.3, "formula": "Al16Ga31N36Ni7Sc9", "electron_barrier_eV": 2.05, "hole_barrier_eV": 2.13, "interface_energy_J_per_m2": 0.57, "rough_electron_barrier_at_the_opposite_face_eV": 1.28, "k_mesh": [6, 4, 1], "largest_force_eV_per_angstrom": 0.338, "relaxation_settled": true, "thickest_mixed_layer_angstrom": 2.7, "contact_atoms": 28, "contact_atoms_over_3.6_angstrom_from_the_semiconductors": 13, "structure_from_the_learned_potential": {"lattice_angstrom": [[0.0, 5.448, 0.0], [-6.291, 0.0, 0.0], [-0.598, 2.074, 36.197]], "species": ["Ni", "Ga", "Ga", "Ga", "Ga", "Ni", "Sc", "Sc", "N", "N", "N", "N", "Ga", "Ga", "Ga", "Ga", "N", "N", "N", "N", "Al", "Al", "Al", "Al", "N", "N", "N", "N", "Ga", "Ga", "Ga", "Ga", "N", "N", "N", "N", "Al", "Al", "Al", "Al", "N", "N", "N", "N", "Ga", "Ga", "Ga", "Ga", "N", "N", "N", "N", "Al", "Al", "Al", "Al", "N", "N", "N", "N", "Ga", "Ga", "Ga", "Ga", "Al", "N", "N", "N", "N", "Al", "Al", "Al", "N", "N", "Ga", "Ga", "N", "Sc", "N", "Sc", "Ni", "Sc", "Ga", "Ni", "Ga", "Ga", "Ga", "Ga", "Ni", "Sc", "Sc", "Ni", "Ga", "Ga", "Ga", "Ga", "Ni", "Sc", "Sc"], "cartesian_positions_angstrom": [[-1.561, 2.794, -15.021], [-6.002, 1.416, -14.389], [-3.442, 1.428, -14.4], [-0.336, 4.143, -13.432], [-2.82, 4.126, -13.435], [-4.722, 2.846, -12.733], [-1.574, 1.403, -12.204], [-4.72, 0.31, -12.061], [-4.72, 2.693, -10.619], [-6.272, 0.052, -10.59], [-3.166, 0.052, -10.592], [-1.574, 2.66, -10.52], [-1.573, 4.514, -9.988], [-3.175, 1.846, -9.803], [-6.263, 1.846, -9.802], [-4.719, 4.442, -9.792], [-1.573, 4.542, -7.972], [-4.718, 4.525, -7.886], [-3.155, 1.822, -7.878], [-6.281, 1.822, -7.877], [-3.129, 5.444, -7.326], [-0.017, 5.444, -7.326], [-1.573, 2.742, -7.325], [-4.718, 2.715, -7.266], [-3.143, 5.445, -5.444], [-4.719, 2.725, -5.407], [-0.005, -0.003, -5.444], [-1.574, 2.73, -5.442], [-4.719, 4.548, -4.752], [-6.298, 1.814, -4.754], [-1.574, 4.54, -4.752], [-3.14, 1.814, -4.754], [-4.718, 4.54, -2.798], [-6.291, 1.816, -2.798], [-1.573, 4.54, -2.798], [-3.145, 1.816, -2.798], [-3.145, 5.448, -2.226], [-4.718, 2.724, -2.226], [0.0, 0.0, -2.226], [-1.573, 2.724, -2.226], [-3.145, 5.448, -0.334], [-4.718, 2.724, -0.334], [0.0, 0.0, -0.334], [-1.573, 2.724, -0.334], [-4.718, 4.54, 0.334], [-6.291, 1.816, 0.334], [-1.573, 4.54, 0.334], [-3.145, 1.816, 0.334], [-4.718, 4.54, 2.3], [-6.291, 1.816, 2.3], [-1.573, 4.54, 2.3], [-3.145, 1.816, 2.3], [-3.145, 5.448, 2.872], [-4.718, 2.724, 2.872], [0.0, 0.0, 2.872], [-1.573, 2.724, 2.872], [-3.126, 5.445, 4.768], [-4.713, 2.723, 4.836], [-0.019, -0.009, 4.78], [-1.582, 2.738, 4.772], [-4.708, 4.588, 5.384], [-6.33, 1.806, 5.375], [-1.584, 4.531, 5.475], [-3.109, 1.79, 5.406], [-4.72, 2.728, 7.506], [-3.141, 1.797, 7.42], [-1.586, 4.54, 7.466], [-4.695, 4.556, 7.38], [-6.31, 1.827, 7.365], [0.024, 5.462, 7.934], [-3.164, 0.006, 8.097], [-1.578, 2.705, 8.041], [-3.183, 0.013, 9.992], [-1.564, 2.626, 9.903], [-6.382, 1.713, 10.755], [-4.754, 4.73, 10.832], [-6.148, 0.067, 9.754], [-1.438, 4.538, 10.592], [-4.824, 2.829, 11.122], [-3.032, 1.763, 11.12], [-6.215, 0.208, 12.644], [-5.431, 2.974, 13.156], [-1.938, 4.236, 13.352], [-1.886, 1.603, 13.719], [-4.056, 0.382, 13.966], [-0.202, 0.045, 14.883], [-3.378, 2.989, 15.342], [-0.838, 2.897, 15.585], [-5.15, 1.552, 16.028], [-2.329, 0.315, 16.514], [-5.24, 4.331, 17.096], [-2.252, 3.194, 17.549], [-0.329, 1.741, 18.088], [-4.077, 1.696, 18.19], [-0.908, 4.644, 19.097], [-3.449, 4.635, 19.169], [-5.345, 3.178, 19.705], [-2.17, 2.023, 20.204], [-5.336, 0.626, 20.715]]}, "structure_relaxed_in_r2scan": {"lattice_angstrom": [[0.0, 5.448, 0.0], [-6.291, 0.0, 0.0], [-0.558, 2.123, 36.164]], "species": ["Ni", "Ga", "Ga", "Ga", "Ga", "Ni", "Sc", "Sc", "N", "N", "N", "N", "Ga", "Ga", "Ga", "Ga", "N", "N", "N", "N", "Al", "Al", "Al", "Al", "N", "N", "N", "N", "Ga", "Ga", "Ga", "Ga", "N", "N", "N", "N", "Al", "Al", "Al", "Al", "N", "N", "N", "N", "Ga", "Ga", "Ga", "Ga", "N", "N", "N", "N", "Al", "Al", "Al", "Al", "N", "N", "N", "N", "Ga", "Ga", "Ga", "Ga", "Al", "N", "N", "N", "N", "Al", "Al", "Al", "N", "N", "Ga", "Ga", "N", "Sc", "N", "Sc", "Ni", "Sc", "Ga", "Ni", "Ga", "Ga", "Ga", "Ga", "Ni", "Sc", "Sc", "Ni", "Ga", "Ga", "Ga", "Ga", "Ni", "Sc", "Sc"], "cartesian_positions_angstrom": [[-1.566, 2.777, -15.058], [-6.011, 1.407, -14.392], [-3.445, 1.408, -14.421], [-0.354, 4.137, -13.465], [-2.816, 4.134, -13.478], [-4.721, 2.829, -12.74], [-1.587, 1.328, -12.208], [-4.728, 0.261, -12.106], [-4.718, 2.71, -10.581], [-6.268, 0.052, -10.568], [-3.166, 0.054, -10.578], [-1.573, 2.648, -10.522], [-1.573, 4.504, -10.002], [-3.178, 1.849, -9.812], [-6.259, 1.85, -9.814], [-4.716, 4.458, -9.796], [-1.573, 4.54, -7.964], [-4.718, 4.53, -7.877], [-3.154, 1.82, -7.864], [-6.283, 1.822, -7.864], [-3.128, 5.445, -7.33], [-0.017, 5.446, -7.332], [-1.573, 2.74, -7.329], [-4.718, 2.715, -7.275], [-3.141, 5.446, -5.434], [-4.718, 2.726, -5.4], [-0.004, -0.002, -5.435], [-1.573, 2.73, -5.432], [-4.718, 4.547, -4.756], [-6.296, 1.814, -4.758], [-1.573, 4.54, -4.755], [-3.14, 1.815, -4.758], [-4.718, 4.54, -2.798], [-6.291, 1.816, -2.798], [-1.573, 4.54, -2.798], [-3.145, 1.816, -2.798], [-3.145, 5.448, -2.226], [-4.718, 2.724, -2.226], [0.0, 0.0, -2.226], [-1.573, 2.724, -2.226], [-3.145, 5.448, -0.334], [-4.718, 2.724, -0.334], [0.0, 0.0, -0.334], [-1.573, 2.724, -0.334], [-4.718, 4.54, 0.334], [-6.291, 1.816, 0.334], [-1.573, 4.54, 0.334], [-3.145, 1.816, 0.334], [-4.718, 4.54, 2.3], [-6.291, 1.816, 2.3], [-1.573, 4.54, 2.3], [-3.145, 1.816, 2.3], [-3.145, 5.448, 2.872], [-4.718, 2.724, 2.872], [0.0, 0.0, 2.872], [-1.573, 2.724, 2.872], [-3.142, 5.45, 4.762], [-4.717, 2.723, 4.756], [-0.002, -0.002, 4.769], [-1.578, 2.726, 4.765], [-4.712, 4.535, 5.424], [-6.29, 1.823, 5.423], [-1.578, 4.538, 5.444], [-3.151, 1.815, 5.437], [-4.724, 2.731, 7.991], [-3.162, 1.812, 7.396], [-1.578, 4.534, 7.42], [-4.71, 4.53, 7.375], [-6.285, 1.824, 7.375], [0.022, 5.457, 7.92], [-3.164, 0.003, 7.993], [-1.578, 2.692, 7.978], [-3.193, -0.007, 9.876], [-1.585, 2.61, 9.848], [-6.3, 1.78, 10.607], [-4.743, 4.572, 10.614], [-6.223, 0.035, 9.773], [-1.516, 4.503, 10.543], [-4.741, 2.759, 9.936], [-3.172, 1.768, 10.854], [-6.008, 0.228, 12.433], [-5.495, 2.971, 13.298], [-1.898, 4.258, 13.28], [-1.84, 1.649, 13.681], [-3.97, 0.448, 13.774], [-0.127, 0.161, 14.687], [-3.336, 3.02, 15.292], [-0.832, 2.963, 15.554], [-5.119, 1.633, 15.946], [-2.282, 0.328, 16.398], [-5.234, 4.414, 17.008], [-2.214, 3.223, 17.498], [-0.285, 1.764, 18.013], [-4.041, 1.742, 18.109], [-0.886, 4.683, 19.026], [-3.429, 4.668, 19.088], [-5.332, 3.208, 19.638], [-2.13, 2.064, 20.144], [-5.304, 0.65, 20.654]]}}], "notes_on_the_results": {"notes": ["in its cell the two crystals have mixed, so the interface isn't abrupt: the barrier there is that of the mixed layer found, and not of the contact's own crystal and face, and the interface energy includes the heat of that reaction, as far as this thin cell and short search let it go", "the search could add or remove atoms at the chemical potentials given, as if from a reservoir, and the interface energy includes what that gained; had the two crystals been their only source, with pure elements left over or the alloy's proportions shifted, the same cells would give 1.97 J/m², or less if those elements reacted in turn"]}, "run_times": ["structure search with the learned potential PET-MAD, 2 runs (98 to 99 atoms): 525 to 701 s each on 16 vCPUs (AMD EPYC).", "r²SCAN relaxation in our DFT code (99 atoms): 225 s on 16 vCPUs (AMD EPYC).", "r²SCAN single point in our DFT code (99 atoms): 535 s on 16 vCPUs (Intel Xeon)."]}